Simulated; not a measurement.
{"title": "Diffusion of Be through WSi₂, by Si vacancies", "series": ["Be in silicides, on a non-metal's site", "Guests in WSi₂, on the Si site"], "method": "Plane-wave PAW DFT in our DFT code, in a neutral periodic cell of the ideal crystal, of fixed size, at 0 K, with no zero-point energy or spin–orbit coupling. The learned potential PET-OMat-S 1.0 proposed starting structures, and gives none of the values. r²SCAN relaxed them with quicker settings: a 2×2×2 k-mesh, a smearing of 0.2 eV, coarser grids, larger cores for a host's late metals, and plane waves that fade out around 390 eV. r²SCAN's energies are single points at those structures, on a 5×5×5 mesh (interpolated from a coarser one) with that cutoff at 390 eV and a search for lower electronic and magnetic states, and are extrapolated from a smearing of 0.1 eV to none. PBEsol, RPBE and optB86b-vdW gave single points on the coarse mesh, with spin only where r²SCAN has moments and with those structures stretched to each one's own lattice, and take r²SCAN's correction for the mesh.", "search": "The potential found 15 forms and tried 50 paths between them. r²SCAN then made 9 relaxations, screened the saddles that could matter by single points, and made 6 climbing-image elastic bands, from bent starts. No saddle's vibrations were calculated. The search allows one vacancy, within 4.7 Å of the guest, and at most one host atom on a wrong site, so it leaves out clusters of vacancies. This is diffusion through the perfect lattice, while in a real film grain boundaries are often much faster.", "definitions": "The migration barrier is the highest saddle of the lowest path found on which the guest can travel without end, over the defect's lowest form. The pair has to travel as a whole, so the vacancy must also get round the guest, or leave it and come back. A binding energy is positive where the two attract. The activation energies are the highest saddle over the lone guest on its site, with and without the cost of making the vacancy, and hold at low temperature while few guests are paired. But where a vacancy costs less than the binding energy, most guests on these sites are paired in equilibrium, so the one with equilibrium vacancies counts from the pair, and equals the migration barrier. Clusters aren't allowed for. A guest that prefers another sort of site has to pay that difference too. A removed host atom goes to a reservoir at either of two limits. Each is where the host meets that pure element (body-centred cubic W; diamond-cubic Si) or, if that comes first, where the other element's vacancies cost nothing. Each method has its own limits, which are named as in r²SCAN. These are outer bounds, which ignore antisites, the host's other compounds and any that the guest would form. A relaxation volume is by how much the defect would swell the crystal at a fixed shape (which the bulk modulus also assumes), and directions are on the conventional cell's three axes.", "known_errors": "Against measurements, the main method's activation energies with equilibrium vacancies, taken at a pure element's chemical potential or midway between the two and not at these records' narrower limits, were 51% off on average (2.25 eV, and at worst 101% too high, for Mo in MoSi₂) for 10 cases in TiC, ZrC, NbC, NiAl, MoSi₂, TiSi₂, CoSi₂ and TiN, and 9 were too high. That misses our mark for the values. The other functionals erred alike. The cell's size and the search's limits explain a part. The rest, which wasn't tested, is probably that real samples are off stoichiometry, and diffuse by clusters of defects or along boundaries. So diffusion in a real film may be many decades faster. The barrier wasn't checked apart from the other terms. In tests, a final mesh 1.6 times as dense moved 9 barriers by 0.01 eV on average (0.4% of their size, and 0.03 eV at most), and 21 vacancies' formation energies by 0.03 eV on average (1.4% of their size, and 0.13 eV at most). Cells of twice the size moved 14 barriers by 0.09 eV on average (3.0% of their size, and 0.39 eV at most), and 12 vacancies' formation energies by 0.07 eV on average (2.3% of their size, and 0.29 eV at most). VASP in our DFT code's place moved 7 barriers by 0.01 eV on average (0.3% of their size, and 0.02 eV at most), and 4 vacancies' formation energies by 0.01 eV on average (0.3% of their size, and 0.02 eV at most). The search can miss a lower path or form. Of 53 routes that a test searched again, twice as hard and with other potentials, 4 ended with a saddle or a resting form over 0.1 eV lower, and 2 with one that much higher, by up to 23% of the barrier. Binding energies are less sure in proportion. The denser mesh moved 7 of them by 0.03 eV on average (9% of their size, and 0.06 eV at most), and the larger cells moved 10 by 0.04 eV (10%, and 0.14 eV at most).", "doubts": ["Some of these results are doubtful; see the notes after them."], "host": {"name": "WSi₂", "structure": "tetragonal MoSi₂ type", "space_group": "I4/mmm (139)", "r²SCAN lattice constants, Å": [3.212, 3.212, 7.804], "r²SCAN bulk modulus, GPa": 234, "supercell": "192 sites, at least 15.03 Å from their images", "formation energy, eV per atom": {"r²SCAN": -0.31, "PBEsol": -0.45, "RPBE": -0.3, "optB86b-vdW": -0.31}, "r²SCAN mean Bader charges, e": {"W": 0.09, "Si": -0.04}, "r²SCAN chemical potentials, in eV from the pure elements'": {"W-rich": {"W": 0.0, "Si": -0.47}, "Si-rich": {"W": -0.94, "Si": 0.0}}}, "values": {"migration barrier, eV": {"r²SCAN": 0.68, "PBEsol": 0.7, "RPBE": 0.65, "optB86b-vdW": 0.63}, "vacancy's formation energy, eV": {"against pure Si": {"PBEsol": 2.3, "RPBE": 1.8, "optB86b-vdW": 1.94}, "W-rich": {"PBEsol": 1.63, "RPBE": 1.35, "optB86b-vdW": 1.48}, "Si-rich": {"PBEsol": 2.3, "RPBE": 1.8, "optB86b-vdW": 1.94}}, "activation energy with equilibrium vacancies, eV": {"W-rich": {"r²SCAN": 2.7, "PBEsol": 2.68, "RPBE": 2.34, "optB86b-vdW": 2.47}, "Si-rich": {"r²SCAN": 3.16, "PBEsol": 3.35, "RPBE": 2.79, "optB86b-vdW": 2.93}}, "binding energy of the lowest pair, eV": {"r²SCAN": -0.46, "PBEsol": -0.35, "RPBE": -0.34, "optB86b-vdW": -0.36}, "activation energy at a fixed concentration of vacancies, eV": {"r²SCAN": 1.14, "PBEsol": 1.05, "RPBE": 0.99, "optB86b-vdW": 0.99}, "r²SCAN binding energy of a pair 4.51 Å apart, eV": -0.46, "the path's highest hop that moves the guest": {"in which": "the guest moves 2.51 Å", "its top over the lowest pair, eV": {"r²SCAN": 0.68, "PBEsol": 0.7, "RPBE": 0.65, "optB86b-vdW": 0.63}}, "directions": "That barrier is for travel within the (0 0 1) plane or any equivalent. A vacancy that goes further than 4.7 Å from the guest wasn't tried, and might open more directions at that barrier.", "migration barrier in all three dimensions (an upper bound), eV": {"r²SCAN": 1.57, "PBEsol": 1.52, "RPBE": 1.45, "optB86b-vdW": 1.4}}, "rates": {"about": "Each is log₁₀ of a rate in s⁻¹, as ν exp(−E/kT) with that functional's energy. ν is 6 THz, the frequency in a sine-shaped well of the limiting hop's r²SCAN height, length and mass. That leaves out the entropy and the number of equivalent hops, which can add two or more decades, and an error of 0.1 eV is 0.75 decades at 400 °C.", "one pair's passages over the highest saddle": {"100 °C": {"r²SCAN": 3.6, "PBEsol": 3.4, "RPBE": 4.0, "optB86b-vdW": 4.2}, "400 °C": {"r²SCAN": 7.7, "PBEsol": 7.6, "RPBE": 7.9, "optB86b-vdW": 8.0}, "800 °C": {"r²SCAN": 9.6, "PBEsol": 9.5, "RPBE": 9.7, "optB86b-vdW": 9.8}}}, "the lowest form, in r²SCAN": {"form": "The guest is on a site of Si, 0.02 Å from its centre. Empty site: Si (4.5 Å from the guest).", "guest's nearest atoms' distances, Å": {"Si": [2.48, 2.53, 2.53, 2.54, 2.62, 3.15, 3.15, 3.19, 3.19], "W": [2.61, 2.61, 2.64, 2.64, 2.66]}, "guest's Bader charge, e": 1.49, "guest's Bader volume, Å³": 2.6, "guest's moment, μB": 0.0, "relaxation volume, Å³": -4.7, "atoms around the guest (x y z from it, Å)": "Si -0.01 0.01 2.48; Si 1.53 1.54 -1.29; Si -1.54 -1.53 -1.29; Si -1.55 1.55 -1.30; W 1.61 -1.61 1.28; W -0.05 0.05 -2.61; Si 1.55 -1.55 -1.43; W 1.61 1.64 1.30; W -1.64 -1.61 1.30; W -1.64 1.64 1.29; Si 3.15 0.00 -0.02; Si 0.00 -3.15 -0.02; Si -0.01 3.19 -0.01; Si -3.19 0.01 -0.01"}, "the highest saddle, in r²SCAN": {"on a hop in which": "the guest moves 2.51 Å", "guest's nearest atoms' distances, Å": {"W": [2.37, 2.38], "Si": [2.47, 2.47, 2.49, 2.49]}, "guest's Bader charge, e": 1.56, "guest's Bader volume, Å³": 2.7, "guest's moment, μB": 0.0, "relaxation volume, Å³": -2.7, "atoms around the guest (x y z from it, Å)": "W -0.86 0.84 -2.05; W 0.84 -0.86 2.05; Si 0.70 2.28 -0.63; Si 2.28 0.70 0.63; Si -2.29 -0.72 -0.63; Si -0.72 -2.30 0.63; W 2.43 0.82 -1.98; W 0.82 2.43 1.98; W -0.84 -2.45 -1.98; W -2.45 -0.85 1.98; Si 0.80 -0.82 -3.12; Si -0.82 0.80 3.12; Si -2.34 2.32 -0.62; Si 2.32 -2.34 0.62"}, "path": {"about": "Energies here are r²SCAN's with the quicker settings, over form A, which is the lowest with the final ones. These hops can be repeated without end, and each round advances the guest by 1.61 Å along [1 0 0] on average.", "forms": {"A": {"energy, eV": 0.0, "form": "The guest is on a site of Si, 0.02 Å from its centre. Empty site: Si (4.5 Å from the guest)."}, "B": {"energy, eV": 0.13, "form": "The guest is on a site of Si, 0.07 Å from its centre. Empty site: Si (3.2 Å from the guest)."}, "C": {"energy, eV": 0.28, "form": "The guest is on a site of Si, 0.07 Å from its centre. Empty site: Si (2.6 Å from the guest)."}}, "hops": [{"from": "B", "to": "C", "in which": "an atom of Si moves 2.18 Å", "top, eV": 0.51}, {"from": "C", "to": "C", "in which": "the guest moves 2.51 Å", "top, eV": 0.7}, {"from": "C", "to": "B", "in which": "an atom of Si moves 2.18 Å", "top, eV": 0.51}]}, "notes_on_the_results": {"doubts": ["In r²SCAN the guest and a vacancy on the Si sites still repel by 0.46 eV when 4.51 Å apart. If that comes from the cell's size, that site's solution, binding and activation energies are off by up to as much."]}, "run_times": ["r²SCAN relaxation of the perfect supercell, in our DFT code (192 atoms): 130 s on 16 vCPUs (AMD EPYC).", "r²SCAN single points at the full cutoff, on the fine mesh with a search for lower electronic states, and on the coarse mesh, in our DFT code, 2 runs (191 to 192 atoms): 823 to 956 s each on 32 vCPUs (AMD EPYC).", "single points in PBEsol, RPBE, optB86b-vdW, in our DFT code, 2 runs (191 to 192 atoms): 189 to 265 s each on 8 vCPUs (AMD EPYC).", "relaxations of a reference crystal or molecule in each functional, in our DFT code, 8 runs (1 to 8 atoms): 4 to 53 s each on 8 vCPUs (AMD EPYC).", "a search for forms and paths with the learned potential PET-OMat-S 1.0, which only proposes structures (191 atoms): 1,053 s on 8 vCPUs (AMD EPYC).", "a stretch of the search for the lowest path, which is many r²SCAN relaxations and elastic bands, in our DFT code (191 atoms): 155 s on one H100.", "r²SCAN single points at the full cutoff, on the fine mesh with a search for lower electronic states, and on the coarse mesh, in our DFT code, 7 runs (191 to 192 atoms): 45 to 50 s each on one H100.", "single points in PBEsol, RPBE, optB86b-vdW, in our DFT code, 2 runs (191 to 192 atoms): 18 to 44 s each on one H100.", "a search for single sites' forms with the learned potential PET-OMat-S 1.0, which only proposes structures, 2 runs (191 to 192 atoms): 97 to 248 s each on 4 vCPUs (AMD EPYC, Intel Xeon).", "r²SCAN relaxations of one site, in our DFT code, 2 runs (191 to 192 atoms): 141 to 217 s each on 8 vCPUs (AMD EPYC, Intel Xeon 6975P-C)."]}